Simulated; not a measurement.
{"material": "amorphous Al₀.₉Sr₀.₁O₁.₄₅ on GaN", "family": "amorphous insulators on GaN and silicon carbide", "design": {"channel": "GaN", "host": "Al", "guest": "Sr", "share": 0.1, "nitrogen": 0}, "what": "one cell of amorphous Al₀.₉Sr₀.₁O₁.₄₅", "formula": "Al44Sr5O71", "method": "Quenched from the melt with the learned potential PET-MAD, which also gave the vibrations, and relaxed with its cell in r²SCAN (our DFT code). The gap with vibrations is from one snapshot, so its difference from the gap at rest is noisy. A gap is at Γ. It passes over one filled level for every 20 anions, and up to as many empty ones that are spread over fewer than ten atoms. Our DFT code is version 0.2.0, and VASP is version 6.6.1, in our patched build r10. PET-MAD gives forces in two ways, as the gradient of its energy and by a quicker direct prediction, which needn't agree with it. This cell was quenched with the gradient, and the glasses in the method's own check against measurements with the direct forces. The optical permittivity is from r²SCAN in VASP.", "check_against_measurements": {"summary": "Barriers for holes were compared with 18 photoemission values from three groups, mostly of simple oxides on GaN. A change of insulator within one group's values was 0.63 eV off, against 1.03 eV for predicting no change, but among the metal oxides alone it was hardly better than predicting no change. Barriers for electrons failed the same check (1.6 eV off, no better than no change), and oxynitrides, the interface's own dipole and the other properties are unchecked.", "properties": {"barrier for holes": {"bar": "missed, with an error in a change of 0.63 eV, where 0.5 was allowed and predicting no change gives 1.03", "least_change_taken_as_resolved": "0.65 eV"}}, "failed": {"barrier for electrons": "an error in a change of 1.63 eV, against a bar of 0.50 and 1.60 for predicting no change"}}, "known_limit": "Against 12 measured cases on GaN and SiC, ten of this method's conduction edges were within about 0.8 eV, as often high as low. MgO's was about 3 eV too low, and that of an oxide of Al and Ti 1.5 eV too high. So a change in the barrier for electrons between insulators was no better than predicting none.", "caveats": ["By our own rule, a cell is partly crystallised if its cations' strongest Bragg peak is over half a perfect crystal's. Glassy ones have 0.15 to 0.4 of it, and some lie between.", "The hybrid's gaps of these glasses can miss those of real films by about 2 eV either way. Silica's is 9.9 eV against a measured 8.9 (Afanas'ev and Stesmans, 2000), and MgO's barriers on GaN are 2.3 eV for holes and 0.1 for electrons, against a measured 1.2 and 2.8 (Supardan and colleagues, 2019)."], "quench_ps": 14.1, "partly_crystallised": false, "density_g_cm3": 3.205, "optical_permittivity_zz": 2.745, "gap_ev": {"r2scan": 4.238, "hse06": 5.3, "dielectric_dependent_pbe0": 7.173, "dielectric_dependent_pbe0_with_vibrations": 6.94}, "cations": {"Al": {"anions_around": 4.386, "median_bond_angstrom": 1.799}, "Sr": {"anions_around": 7.0, "median_bond_angstrom": 2.613}}, "largest_force_left_ev_angstrom": 0.042, "structure_from_learned_potential": {"lattice_angstrom": [[11.305, 0.0, 0.0], [0.0, 11.305, 0.0], [0.0, 0.0, 11.305]], "sites_fractional": [["O", 0.425, 0.9372, 0.2056], ["O", 0.7497, 0.8979, 0.5699], ["O", 0.3319, 0.5499, 0.9845], ["O", 0.6936, 0.2925, 0.5774], ["Al", 0.4091, 0.0876, 0.5335], ["O", 0.5924, 0.9798, 0.0333], ["Al", 0.8126, 0.5007, 0.8181], ["O", 0.7587, 0.3782, 0.1548], ["Al", 0.5773, 0.05, 0.7616], ["O", 0.9994, 0.074, 0.2188], ["O", 0.4797, 0.3991, 0.1845], ["O", 0.3815, 0.2924, 0.9974], ["Al", 0.0468, 0.9467, 0.8851], ["O", 0.1119, 0.0895, 0.4366], ["Al", 0.6275, 0.42, 0.2261], ["O", 0.2855, 0.0954, 0.6245], ["Al", 0.809, 0.0466, 0.9233], ["Al", 0.3674, 0.4349, 0.5331], ["Al", 0.325, 0.2062, 0.728], ["Al", 0.923, 0.6692, 0.0517], ["Al", 0.7252, 0.6329, 0.377], ["Sr", 0.2762, 0.4901, 0.7754], ["Al", 0.776, 0.2918, 0.0206], ["Al", 0.3598, 0.4218, 0.0836], ["O", 0.0774, 0.6885, 0.9945], ["Al", 0.6141, 0.8661, 0.5081], ["Al", 0.9187, 0.4026, 0.1716], ["O", 0.623, 0.7451, 0.4021], ["Al", 0.2318, 0.7348, 0.2902], ["O", 0.7734, 0.7136, 0.0859], ["O", 0.3762, 0.7568, 0.3518], ["Al", 0.6367, 0.1665, 0.5119], ["O", 0.5779, 0.7852, 0.1539], ["O", 0.3907, 0.8082, 0.9712], ["O", 0.4928, 0.1789, 0.4345], ["O", 0.7546, 0.1177, 0.4243], ["Al", 0.5032, 0.2902, 0.8963], ["Al", 0.2758, 0.1764, 0.9792], ["O", 0.5773, 0.951, 0.375], ["O", 0.8848, 0.7211, 0.5977], ["O", 0.1583, 0.874, 0.2605], ["O", 0.9439, 0.8965, 0.3895], ["Al", 0.5107, 0.8219, 0.2898], ["Al", 0.4477, 0.0604, 0.3008], ["O", 0.756, 0.526, 0.4882], ["O", 0.8694, 0.6728, 0.3336], ["O", 0.0319, 0.1912, 0.6485], ["O", 0.3721, 0.1848, 0.2477], ["O", 0.1603, 0.983, 0.7857], ["O", 0.6567, 0.5693, 0.2506], ["O", 0.7192, 0.0836, 0.8074], ["Al", 0.0655, 0.9877, 0.329], ["Al", 0.4433, 0.8007, 0.7295], ["O", 0.5995, 0.3664, 0.3682], ["O", 0.8873, 0.619, 0.8961], ["O", 0.9059, 0.4681, 0.6982], ["O", 0.1079, 0.5041, 0.8964], ["O", 0.7985, 0.8988, 0.9587], ["O", 0.9765, 0.3987, 0.3149], ["Sr", 0.7666, 0.7872, 0.7775], ["Al", 0.0394, 0.6466, 0.8418], ["Al", 0.0093, 0.1408, 0.0824], ["Sr", 0.1757, 0.2681, 0.2782], ["O", 0.9432, 0.2868, 0.0701], ["Al", 0.4511, 0.3007, 0.3211], ["O", 0.3432, 0.3789, 0.3943], ["Al", 0.1485, 0.6299, 0.5354], ["O", 0.2144, 0.4367, 0.1356], ["O", 0.5629, 0.593, 0.005], ["O", 0.472, 0.8216, 0.5746], ["O", 0.2086, 0.7901, 0.5399], ["O", 0.6003, 0.1191, 0.2295], ["O", 0.227, 0.2297, 0.8406], ["O", 0.3625, 0.9852, 0.4292], ["Sr", 0.9123, 0.2734, 0.5026], ["O", 0.2762, 0.5508, 0.5668], ["Al", 0.9034, 0.8652, 0.5408], ["Al", 0.1133, 0.0732, 0.5956], ["Al", 0.438, 0.6581, 0.9475], ["Al", 0.7092, 0.8669, 0.0821], ["O", 0.7794, 0.1323, 0.0519], ["O", 0.1527, 0.9088, 0.9957], ["O", 0.463, 0.6539, 0.7853], ["Al", 0.8854, 0.818, 0.2691], ["Al", 0.8869, 0.569, 0.5833], ["O", 0.1373, 0.6397, 0.365], ["Al", 0.4443, 0.9308, 0.0524], ["O", 0.158, 0.1768, 0.0728], ["Al", 0.6413, 0.4194, 0.5107], ["O", 0.9665, 0.0722, 0.9357], ["O", 0.3518, 0.033, 0.9686], ["O", 0.5541, 0.061, 0.6028], ["Al", 0.1737, 0.5609, 0.0426], ["Al", 0.6252, 0.1241, 0.0789], ["O", 0.2242, 0.6887, 0.1447], ["Al", 0.1348, 0.8293, 0.692], ["O", 0.4707, 0.1682, 0.7974], ["O", 0.613, 0.2573, 0.0004], ["Al", 0.7032, 0.031, 0.3106], ["O", 0.7681, 0.9175, 0.2238], ["O", 0.4989, 0.4198, 0.821], ["Sr", 0.0186, 0.3017, 0.83], ["O", 0.0115, 0.5402, 0.4974], ["Al", 0.3429, 0.8381, 0.483], ["O", 0.8061, 0.3707, 0.8955], ["O", 0.9644, 0.5498, 0.1504], ["O", 0.6965, 0.5755, 0.7474], ["Al", 0.6402, 0.6479, 0.1186], ["O", 0.5188, 0.4881, 0.5794], ["Al", 0.1225, 0.8068, 0.1077], ["Al", 0.5521, 0.5302, 0.7329], ["O", 0.0316, 0.9305, 0.6081], ["O", 0.9703, 0.7968, 0.1442], ["O", 0.5466, 0.8994, 0.7858], ["Al", 0.001, 0.5602, 0.3366], ["O", 0.3437, 0.3285, 0.6415], ["O", 0.0074, 0.8144, 0.8141], ["O", 0.1114, 0.6623, 0.6976], ["O", 0.2936, 0.8222, 0.7615], ["Al", 0.2735, 0.9156, 0.8894]]}, "structure_after_r2scan": {"lattice_angstrom": [[11.046, 0.073, -0.22], [0.073, 11.085, 0.088], [-0.22, 0.088, 11.689]], "sites_fractional": [["O", 0.4213, 0.9388, 0.2176], ["O", 0.7518, 0.9041, 0.5671], ["O", 0.3239, 0.5494, 0.9891], ["O", 0.7038, 0.2866, 0.5694], ["Al", 0.3968, 0.1168, 0.5367], ["O", 0.6099, 0.9636, 0.0418], ["Al", 0.8063, 0.5143, 0.8193], ["O", 0.7537, 0.3804, 0.1493], ["Al", 0.5718, 0.0491, 0.7566], ["O", 0.0001, 0.0747, 0.2066], ["O", 0.4745, 0.3999, 0.1854], ["O", 0.3768, 0.2883, 0.9957], ["Al", 0.0765, 0.9724, 0.8879], ["O", 0.0987, 0.1008, 0.424], ["Al", 0.6262, 0.4213, 0.2253], ["O", 0.2689, 0.0606, 0.623], ["Al", 0.8161, 0.0504, 0.9163], ["Al", 0.3641, 0.4054, 0.5385], ["Al", 0.2975, 0.1696, 0.7328], ["Al", 0.9175, 0.6815, 0.0369], ["Al", 0.7254, 0.6287, 0.3748], ["Sr", 0.2668, 0.4775, 0.7913], ["Al", 0.7707, 0.2969, 0.0177], ["Al", 0.3522, 0.4158, 0.0809], ["O", 0.0748, 0.7043, 0.9901], ["Al", 0.6128, 0.8647, 0.5076], ["Al", 0.9162, 0.4142, 0.1626], ["O", 0.6223, 0.7415, 0.4058], ["Al", 0.2268, 0.7287, 0.2974], ["O", 0.7646, 0.7177, 0.0785], ["O", 0.3704, 0.7595, 0.3641], ["Al", 0.6422, 0.1572, 0.5105], ["O", 0.5473, 0.7733, 0.162], ["O", 0.3992, 0.8022, 0.975], ["O", 0.4998, 0.1796, 0.427], ["O", 0.7598, 0.1122, 0.4213], ["Al", 0.4894, 0.2817, 0.892], ["Al", 0.2728, 0.1655, 0.9651], ["O", 0.5776, 0.9517, 0.377], ["O", 0.893, 0.724, 0.5955], ["O", 0.1532, 0.8723, 0.2652], ["O", 0.9476, 0.8955, 0.39], ["Al", 0.5046, 0.8176, 0.2981], ["Al", 0.4426, 0.0626, 0.3096], ["O", 0.7564, 0.5269, 0.4913], ["O", 0.8755, 0.665, 0.3345], ["O", 0.0397, 0.1939, 0.6391], ["O", 0.3673, 0.1896, 0.251], ["O", 0.2113, 0.0491, 0.8447], ["O", 0.6626, 0.5723, 0.2463], ["O", 0.7209, 0.0748, 0.8004], ["Al", 0.0621, 0.9918, 0.3218], ["Al", 0.437, 0.8027, 0.7277], ["O", 0.6013, 0.3759, 0.3667], ["O", 0.8824, 0.6439, 0.8824], ["O", 0.9001, 0.4747, 0.7079], ["O", 0.0957, 0.5106, 0.8998], ["O", 0.8265, 0.8997, 0.9555], ["O", 0.9716, 0.4131, 0.3063], ["Sr", 0.7625, 0.8056, 0.7706], ["Al", 0.0434, 0.6584, 0.8436], ["Al", 0.0075, 0.1463, 0.0745], ["Sr", 0.1708, 0.2663, 0.2643], ["O", 0.9404, 0.2928, 0.0714], ["Al", 0.4492, 0.3061, 0.3207], ["O", 0.34, 0.3812, 0.3951], ["Al", 0.1551, 0.6181, 0.5496], ["O", 0.2064, 0.4297, 0.1321], ["O", 0.5662, 0.5851, 0.0021], ["O", 0.474, 0.821, 0.578], ["O", 0.2204, 0.7774, 0.5531], ["O", 0.6059, 0.1203, 0.2209], ["O", 0.2328, 0.2668, 0.8277], ["O", 0.3577, 0.9992, 0.4349], ["Sr", 0.9144, 0.2716, 0.4873], ["O", 0.2646, 0.5108, 0.5877], ["Al", 0.9068, 0.8692, 0.5374], ["Al", 0.1114, 0.0761, 0.5737], ["Al", 0.435, 0.6491, 0.9442], ["Al", 0.7436, 0.8769, 0.0772], ["O", 0.7839, 0.1297, 0.0427], ["O", 0.1664, 0.9127, 0.0047], ["O", 0.4465, 0.6504, 0.784], ["Al", 0.8939, 0.812, 0.2729], ["Al", 0.8856, 0.5691, 0.5902], ["O", 0.1399, 0.636, 0.384], ["Al", 0.4629, 0.908, 0.0772], ["O", 0.1577, 0.1774, 0.0585], ["Al", 0.6405, 0.4167, 0.5101], ["O", 0.9728, 0.0882, 0.9245], ["O", 0.38, 0.031, 0.997], ["O", 0.5492, 0.0683, 0.6042], ["Al", 0.1483, 0.5568, 0.0494], ["Al", 0.6242, 0.1181, 0.0747], ["O", 0.2099, 0.6801, 0.1578], ["Al", 0.1436, 0.8223, 0.6874], ["O", 0.4555, 0.1517, 0.8032], ["O", 0.6097, 0.2511, 0.9909], ["Al", 0.7027, 0.0287, 0.3086], ["O", 0.7696, 0.9101, 0.2274], ["O", 0.4886, 0.4107, 0.8105], ["Sr", 0.0098, 0.3056, 0.8208], ["O", 0.0124, 0.5277, 0.5127], ["Al", 0.3409, 0.8487, 0.4867], ["O", 0.7991, 0.3839, 0.8992], ["O", 0.971, 0.5484, 0.11], ["O", 0.6842, 0.586, 0.7439], ["Al", 0.6312, 0.6517, 0.1167], ["O", 0.5137, 0.4723, 0.5824], ["Al", 0.1219, 0.8096, 0.109], ["Al", 0.5409, 0.5271, 0.7289], ["O", 0.0426, 0.9323, 0.6024], ["O", 0.9654, 0.7982, 0.1444], ["O", 0.5481, 0.8953, 0.7844], ["Al", 0.0032, 0.5567, 0.3632], ["O", 0.3574, 0.2596, 0.607], ["O", 0.0413, 0.8437, 0.8072], ["O", 0.1146, 0.6597, 0.7039], ["O", 0.2898, 0.8458, 0.769], ["Al", 0.2998, 0.9206, 0.9113]]}, "run_times": ["r²SCAN and HSE06 on the channel's crystal in our DFT code (4 atoms): 11 s on 16 vCPUs (Intel Xeon).", "melt and quench of the insulator on the channel with PET-MAD, 10 runs (302 atoms): 867 to 3,947 s each on 16 vCPUs (AMD EPYC, Intel Xeon).", "r²SCAN relaxation of the stack in our DFT code, 10 runs (392 atoms): 369 to 1,184 s each on 16 vCPUs (Intel Xeon).", "melt, quench and vibrations of the glass with PET-MAD, on its energy's gradient, 6 runs (120 atoms): 3,683 to 3,813 s each on 4 vCPUs (AMD EPYC).", "r²SCAN relaxation of the glass in our DFT code, 6 runs (120 atoms): 91 to 469 s each on 16 vCPUs (AMD EPYC, Intel Xeon).", "levels of the glass in our DFT code, once with HSE06 and twice with dielectric-dependent PBE0, 6 runs (120 atoms): 153 to 472 s each on 16 vCPUs (AMD EPYC, Intel Xeon)."]}